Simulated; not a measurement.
{"formula": "Na3Ca2EuBiSb2", "space_group": "Amm2", "property": "electric field gradients and quadrupole couplings", "method": {"name": "r²SCAN+rVV10", "program": "dft", "known_error": "In our tests on 74 crystals, none a known magnet or with a U, 83 quadrupole couplings lay typically 10% from the measured ones, but small ones can be far off, and in four salts with nearly degenerate d orbitals Fe's Mössbauer splittings were mostly 1.6 to 3 times too large."}, "notes": ["The gradients are for atoms at rest. Vzz is the tensor's principal value of largest size. A coupling is the size of eQVzz/h, for the isotope's tabulated quadrupole moment Q (Stone, IAEA, INDC(NDS)-0833, 2021, and for Bi arXiv:2503.19488). A site's number counts its element's sites in the structure's order. The gradients are calculated with harder PAW data than usual, which can change the gradients at elements other than Bi by about a tenth.", "Spin–orbit coupling is left out, which can move the gradients at and beside Eu, Bi and Sb. In our tests it moved some heavy elements' by next to nothing, and Bi's in Bi₂Se₃ by over half.", "We haven't compared a gradient at Eu with measurement, so the known error doesn't cover it.", "The gradients are those of the magnetic state, whose order, uneven filling of the orbitals or slight distortion can give a site a gradient or an asymmetry that the structure's symmetry forbids. Where it makes a site's atoms differ, the largest is given. An NQR line leaves out the hyperfine field of that order, which would split it.", "The remaining notes are on the crystal's structure and ground state.", "r²SCAN can make the volume of a compound of divalent Eu 5% too small.", "r²SCAN puts europium's filled 4f states too high, so the real gap may be much wider than r²SCAN's.", "The ground state's two gaps alone don't show whether spin–orbit coupling has inverted the bands.", "With spin–orbit coupling a gap in r²SCAN+rVV10 is usually too narrow, unless the bands are inverted, so it needn't be nearer the real one than the gap without.", "r²SCAN+rVV10 can choose the wrong magnetic order, or give one to a crystal that really has none."], "caution": "The crystal's structure or ground state is in some doubt; see the notes after the results.", "values": {"sites": {"Na1": {"Vzz_1e21_V_per_m2": -0.3, "asymmetry": 0.5, "isotope": "23Na", "quadrupole_coupling_size_MHz": 0.746, "highest_NQR_line_MHz": 0.389}, "Na2": {"Vzz_1e21_V_per_m2": -0.42, "asymmetry": 0.11, "isotope": "23Na", "quadrupole_coupling_size_MHz": 1.05, "highest_NQR_line_MHz": 0.526}, "Ca": {"Vzz_1e21_V_per_m2": 1.92, "asymmetry": 0.15, "isotope": "43Ca", "quadrupole_coupling_size_MHz": 1.89, "highest_NQR_line_MHz": 0.404}, "Eu": {"Vzz_1e21_V_per_m2": 10.5, "asymmetry": 0.06, "isotope": "151Eu", "quadrupole_coupling_size_MHz": 229, "highest_NQR_line_MHz": 68.7}, "Bi": {"Vzz_1e21_V_per_m2": -28.8, "asymmetry": 0.17, "Vzz_axis": "along a", "isotope": "209Bi", "quadrupole_coupling_size_MHz": 294, "highest_NQR_line_MHz": 48.9}, "Sb": {"Vzz_1e21_V_per_m2": -2.58, "asymmetry": 0.34, "isotope": "121Sb", "quadrupole_coupling_size_MHz": 33.9, "highest_NQR_line_MHz": 9.96}}}, "structure": {"cell": {"a": 4.738, "b": 14.01, "c": 7.99}, "sites": [["Na", "2a", 0, 0, 0], ["Na", "4d", 0, 0.1226, 0.3678], ["Ca", "4e", 0.5, 0.21, 0.0371], ["Eu", "2b", 0.5, 0, 0.6695], ["Bi", "2b", 0.5, 0, 0.2424], ["Sb", "4d", 0, 0.1689, 0.7472]], "relaxed_in": "r²SCAN+rVV10", "starting_structure": "a calculated one from the Open Quantum Materials Database"}, "ground_state": {"method": "r²SCAN+rVV10", "program": "dft", "energy_above_hull_meV_per_atom": 4, "magnetic_order": "ferromagnetic", "kind_of_order_is_decided_in_this_method": false}, "notes_on_the_results": {"notes": ["By Löwdin's projections, Bi's p orbital along the axis of Vzz holds 1.58 electrons, and the two across it 1.46 each on average. These counts move charge from anions to cations, so they compare only between sites with like neighbours, and to about 0.03 electron. In our tests an imbalance of under 0.2 electron followed the gradient poorly.", "The remaining notes are on the crystal's structure and ground state.", "The magnetic order is undecided, since the lowest states are too close to rank with confidence.", "The gap depends on the order: in r²SCAN+rVV10 and on the same k-points, another state, with opposed spins and no net moment, has a gap that is 0.11 eV wider."]}, "run_times": {"this_property": ["r²SCAN+rVV10 single point with electric field gradients (9 atoms, 240 k-points, spin-polarised, 800 eV cutoff): 2.6 min on 16 vCPUs (Intel Xeon).", "r²SCAN+rVV10 single point (9 atoms, 240 k-points, spin-polarised): 59 s on 16 vCPUs (Intel Xeon).", "Together these used 58 vCPU-minutes."]}}